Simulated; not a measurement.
{"formula": "Ca2MgTaO6", "space_group": "P2_1/c", "property": "plasma frequency and Fermi velocity", "method": {"name": "r²SCAN", "program": "The DFT code and BoltzTraP2 26.3.1", "known_error": "In our tests on 28 metals, its plasma frequencies missed the measured ones by 13% in the median and were mostly too high, most of all in the magnets Fe and FeSn, at 1.7 and 2.6 times the measured."}, "notes": ["BoltzTraP2 interpolated the bands from 1743 irreducible k-points. The sums over the Fermi surface are at 300 K, without spin–orbit coupling. The plasma frequency is Drude's, unscreened. All electrons are taken to have one mean free path λ, which isn't calculated. Correlations that make electrons heavier are left out.", "These are the figures of the magnetic order that is given, and can change much with that order.", "The remaining notes are on the crystal's structure and ground state.", "r²SCAN can give a metal moments that are too large, or that the real one lacks, and can choose the wrong order."], "caution": "The crystal's structure or ground state is in some doubt; see the notes after the results.", "values": {"plasma_frequency_eV": 0.62, "rms_fermi_velocity_1e5_m_per_s": 0.61, "resistivity_times_mean_free_path_1e-16_ohm_m2": 87.4, "lowest_plasma_frequency_eV": 0.54, "highest_plasma_frequency_eV": 0.7, "resistivity_times_mean_free_path_along_best_axis_1e-16_ohm_m2": 70.9, "resistivity_times_mean_free_path_along_worst_axis_1e-16_ohm_m2": 105, "spin_polarisation_of_current_percent": -100}, "structure": {"cell": {"a": 5.457, "b": 5.648, "c": 9.403, "beta": 124.41}, "sites": [["Ca", "4e", 0.2273, 0.0546, 0.7449], ["Mg", "2a", 0, 0, 0], ["Ta", "2d", 0.5, 0, 0.5], ["O", "4e", 0.1626, 0.1997, 0.4522], ["O", "4e", 0.2493, 0.7154, 0.4467], ["O", "4e", 0.353, 0.0292, 0.2546]], "relaxed_in": "r²SCAN", "starting_structure": "a calculated one from the Alexandria database"}, "ground_state": {"method": "r²SCAN", "program": "dft", "energy_above_hull_meV_per_atom": 105, "magnetic_order": "ferromagnetic"}, "notes_on_the_results": {"notes": ["The plasma frequency is 0.70 eV at 23° from [101], 0.60 at 12° from [10−1] and 0.54 along b, with a root mean square of 0.62.", "The resistivity times λ is 70.9 × 10⁻¹⁶ Ω m² at 26° from [101], 93.5 at 9° from [10−1] and 105 along b, with a harmonic mean of 87.4.", "The mean plasma frequency is 0.00 eV for the majority spin and 0.62 eV for the minority spin, which add in squares. In these sums the two spins have 0.00 and 0.47 states per eV and atom. With one relaxation time, the current's spin polarisation is 100%, in favour of the minority spin.", "The remaining notes are on the crystal's structure and ground state.", "The crystal's carriers and moments are those of holes in its anions' p bands. A functional without exact exchange spreads such holes too far, and so can a hybrid on the same symmetric structure. A real crystal would probably trap them, on single anions or in bonds between two, and not be a magnetic metal."]}, "run_times": {"this_property": ["r²SCAN single point with band energies, 11 runs (20 atoms, 420 k-points, spin-polarised): from 27 s (bands at 95 k-points) to 75 s (bands at 320 k-points) on 16 vCPUs (AMD EPYC), summing to 9.8 min.", "BoltzTraP2, band interpolation and Boltzmann transport, 4 runs (20 atoms): from 4 s (19 bands, 95 irreducible k-points) to 15 s (20 bands, 1,743 irreducible k-points) on 4 vCPUs (AMD EPYC), summing to 31 s.", "Together these used 2.6 vCPU-hours."]}}